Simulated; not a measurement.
{"formula": "BaSr2ZrO5", "space_group": "Immm", "property": "Seebeck coefficient against doping and temperature", "of": {"carriers": "holes"}, "method": {"name": "Boltzmann equation at a constant relaxation time, on HSE06's bands with spin–orbit coupling, as our own script fitted them to its levels and r²SCAN's", "program": "The DFT code and BoltzTraP2 26.3.1", "known_error": "In our only tests with gaps over 1 eV in r²SCAN, on three oxides and TiCoSb, whose gaps reach 2.2 eV, it fell short of all 14 measured coefficients, typically by a third."}, "notes": ["BoltzTraP2 interpolated the bands from 210 k-points that symmetry leaves distinct, and misses further points near the edges by about 1 meV.", "Each mass is that of one parabolic band with as many holes and the same conductivity or Seebeck coefficient.", "While one sign of carrier conducts, the coefficient depends on how the relaxation time changes with energy, and not on its length. The second set of values has scattering in proportion to the density of states, which in doped crystals missed measurements by more, nearly always falling short, and sometimes had the wrong sign.", "Doping only moves the Fermi level in the static crystal's bands, which is crude at 10²¹ per cm³. Phonon drag and polarons are left out, and whether the crystal can be so doped or so heated isn't calculated.", "The remaining notes are on the crystal's structure and ground state.", "The gap in r²SCAN is typically 20 to 30% too narrow, by our tests."], "caution": "Some of these results are doubtful; see the notes after them.", "values": {"net_doping_per_cm3": [1e+18, 1e+19, 1e+20, 1e+21], "seebeck_coefficient_microvolt_per_K": {"300 K": [745, 546, 349, 160], "600 K": [811, 612, 414, 216], "900 K": [841, 643, 444, 246]}, "seebeck_coefficient_with_scattering_by_density_of_states_microvolt_per_K": {"300 K": [702, 504, 311, 146], "600 K": [790, 592, 394, 201], "900 K": [824, 625, 427, 229]}, "seebeck_coefficient_by_axis_microvolt_per_K": {"a": {"300 K": [697, 499, 303, 122], "600 K": [771, 573, 375, 182], "900 K": [824, 627, 429, 236]}, "b": {"300 K": [749, 551, 353, 163], "600 K": [814, 615, 417, 219], "900 K": [842, 644, 446, 246]}, "c": {"300 K": [742, 544, 348, 161], "600 K": [801, 603, 404, 205], "900 K": [836, 638, 440, 242]}}, "conductivity_over_relaxation_time_1e18_per_ohm_m_s": {"300 K": [0.011, 0.11, 1.1, 10], "600 K": [0.01, 0.1, 1.0, 10], "900 K": [0.0094, 0.094, 0.94, 9.3]}, "conductivity_over_relaxation_time_by_axis_1e18_per_ohm_m_s": {"a": {"300 K": [0.0024, 0.024, 0.23, 1.8], "600 K": [0.0016, 0.016, 0.16, 1.4], "900 K": [0.0013, 0.013, 0.13, 1.2]}, "b": {"300 K": [0.027, 0.27, 2.7, 28], "600 K": [0.027, 0.27, 2.7, 27], "900 K": [0.025, 0.25, 2.5, 25]}, "c": {"300 K": [0.0021, 0.021, 0.21, 2.1], "600 K": [0.0019, 0.019, 0.19, 1.9], "900 K": [0.0017, 0.017, 0.17, 1.7]}}, "fermi_level_below_the_valence_band_top_eV": {"300 K": [-0.16, -0.1, -0.04, 0.04], "600 K": [-0.37, -0.25, -0.13, 0.0], "900 K": [-0.6, -0.42, -0.24, -0.05]}, "conductivity_mass_in_electron_masses": {"300 K": [2.6, 2.6, 2.7, 2.7], "600 K": [2.8, 2.8, 2.8, 2.8], "900 K": [3.0, 3.0, 3.0, 3.0]}, "seebeck_mass_in_electron_masses": {"300 K": [7.0, 7.0, 7.0, 6.7], "600 K": [5.8, 5.8, 5.8, 5.5], "900 K": [4.9, 4.9, 4.9, 4.7]}, "highest_power_factor_over_relaxation_time_1e10_W_per_m_K2_s": {"300 K": 27, "600 K": 47, "900 K": 56}, "doping_at_that_power_factor_per_cm3": {"300 K": 1e+21, "600 K": 1e+21, "900 K": 1e+21}, "seebeck_coefficient_at_that_power_factor_microvolt_per_K": {"300 K": 160, "600 K": 216, "900 K": 246}, "gap_of_these_bands_eV": 4.57}, "structure": {"cell": {"a": 4.08, "b": 6.102, "c": 11.984}, "sites": [["Ba", "2a", 0, 0, 0], ["Sr", "4j", 0.5, 0, 0.2838], ["Zr", "2c", 0.5, 0.5, 0], ["O", "2d", 0.5, 0, 0.5], ["O", "8l", 0, 0.2381, 0.3708]], "relaxed_in": "r²SCAN", "starting_structure": "a calculated one from the Alexandria database"}, "ground_state": {"method": "r²SCAN", "program": "dft", "energy_above_hull_meV_per_atom": 58, "magnetic_order": "none"}, "notes_on_the_results": {"notes": ["The bands are r²SCAN's, corrected by a fit to HSE06's own levels at 48 k-points. Near the edges the fit misses a point that is left out of it by about 4 meV, on average.", "The bands have a gap of 4.57 eV, against a gap of 3.55 eV in r²SCAN with spin–orbit coupling.", "Within 0.3 eV of their top, the valence bands have maxima at a point near k = (0.2, 0, 0.99) (2 valleys) and at Γ (one valley, 0.04 eV lower). Here k is in the reciprocal axes of the conventional cell. Valleys with a barrier of under 15 meV between them count as one.", "The values without an axis are for grains of all orientations side by side. It can conduct under 5% as well along a as it does at best, so the coefficient there is of little use.", "The highest power factor is sought among the dopings of 10¹⁷ to 10²¹ per cm³ that give the coefficient the carriers' own sign, and leave the Fermi level within 0.5 eV of the gap. At 300, 600 and 900 K it is still rising at one of those limits."]}, "run_times": {"this_property": ["r²SCAN+SOC single point with band energies, 5 runs (9 atoms, 72 k-points): from 9 s (bands at 12 k-points) to 31 s (bands at 143 k-points) on 16 vCPUs (Intel Xeon), summing to 75 s.", "Gaussian-process model of a hybrid's correction to the bands, 3 runs: 2 s each on 4 vCPUs (AMD EPYC), summing to 6 s.", "HSE06+SOC single point with band energies, 2 runs (9 atoms, 45 k-points, light settings): 55 s (bands at 16 k-points) and 71 s (bands at 20 k-points) on 16 vCPUs (Intel Xeon).", "BoltzTraP2, band interpolation and Boltzmann transport (9 atoms, 12 bands, 210 irreducible k-points): 8 s on 4 vCPUs (AMD EPYC).", "BoltzTraP2, band interpolation and search for valleys (9 atoms, 12 bands, 210 irreducible k-points): 2 s on 4 vCPUs (AMD EPYC).", "Together these used 55 vCPU-minutes."]}}